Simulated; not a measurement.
{"formula": "CdGaPS", "space_group": "R3m", "property": "point defect", "of": {"defect": "Si on Ga's site"}, "method": {"name": "HSE06 supercell at one k-point, with the atoms held where r²SCAN left them after a search in PBEsol, and corrected for its size", "program": "VASP 6.6.1, with our DFT code for the band gap and the permittivities, and pydefect 0.10.1 for the correction"}, "notes": ["Charges from +1 to −3 were calculated, in a supercell of 48 atoms whose images lie 10.6 Å apart. There, at one mean-value k-point, away from Γ, VASP relaxed 20 defect structures with PBEsol, and then, with r²SCAN, the best at each charge that the defect held. A relaxation stops, often at its first step in the second functional, once it is predicted to gain under 4 meV more in the first or 8 meV in the second, and that gain is counted. One that runs out of steps may have up to 50 meV left. The size correction (after Kumagai and Oba) uses a static permittivity of 10.5 to 10.6 by axis.", "Only the nearest neighbours are listed, so longer bonds may be left out.", "A shallow level's depth isn't the hybrid's own, since the model takes its mass and permittivity from the study in r²SCAN.", "The remaining notes are on the crystal's structure and ground state.", "The gap in r²SCAN is typically 20 to 30% too narrow, by our tests."], "values": {"host_band_gap_eV": 2.13, "stable_charges": [1, 0], "transition_levels": [{"charges": "+1/0", "above_valence_band_eV": 2.11, "below_conduction_band_eV": 0.02, "kind": "shallow donor"}]}, "structure": {"cell": {"a": 3.949, "c": 19.997}, "sites": [["Cd", "3a", 0, 0, 0], ["Ga", "3a", 0, 0, 0.4949], ["P", "3a", 0, 0, 0.1261], ["S", "3a", 0, 0, 0.6112]], "relaxed_in": "r²SCAN", "starting_structure": "a calculated one, made by putting other elements into a structure from the Materials Project or the Crystallography Open Database and relaxing it with the learned potential PET-OMat"}, "ground_state": {"method": "r²SCAN", "program": "our DFT code", "energy_above_hull_meV_per_atom": 39, "magnetic_order": "none"}, "notes_on_the_results": {"notes": ["VASP then ran HSE06 on two of the defect's structures and on the perfect cell, with the atoms held. Those are the states that were stable in r²SCAN or might become so, and the hybrid hasn't tested any other charge. The valence-band top is the perfect cell's highest level, moved by r²SCAN's step from its k-point to the true top, and the gap of 2.1 eV is HSE06's by our DFT code.", "As the Fermi level rises through the gap, the defect's charge goes from +1 to 0. (+1/0) is shallow: no deeper state of its electron was found, and a hydrogen-like model with a calculated band mass of 0.14 free-electron masses binds it by roughly 0.017 eV. No negative state was found to be stable in the gap.", "Counting from the valence-band top, the study from r²SCAN's energies, in the same gap, has (+1/0) shallow, about 0.017 eV from the conduction-band bottom by a hydrogen-like model.", "At a charge of +1, it has 1 S at 2.17 Å and 3 P at 2.30 Å, where Ga had 1 S at 2.33 Å and 3 P at 2.39 Å."], "on_the_method": {"known_error": "Twenty donors' levels were 0.13 eV from measured ones on average, but the eight deeper than 0.1 eV were 0.3 off and the worst 1.2."}}, "run_times": {"this_property": ["Our DFT code, r²SCAN single point (4 atoms, 108 k-points): 5 s on 4 vCPUs (AMD EPYC).", "Our DFT code, HSE06 single point (4 atoms, 108 k-points): 11 s on 16 vCPUs (AMD EPYC).", "Our DFT code, r²SCAN single point with band energies (4 atoms, 256 k-points, bands at 4 k-points): 8 s on 4 vCPUs (AMD EPYC).", "Our DFT code, r²SCAN DFPT Γ-point phonons, permittivity and Born charges with their ground state (4 atoms, 196 k-points, 784-point k-mesh for the density and further k-points of its own for the field's response): 95 s on 4 vCPUs (AMD EPYC).", "pydefect, finite-size charge corrections, 22 runs: 2 to 3 s each on 4 vCPUs, summing to 53 s.", "Its runs, timed or not, include those on the perfect crystal, and the semilocal search for the defect's structures."]}}